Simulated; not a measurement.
{"property": "XPS core-level shifts at a defect", "host": "bulk hexagonal BN", "formula": "BN", "space_group": "P6_3/mmc", "defect": "Al on a site of B next to a vacancy of N", "symbol": "Al_B–v_N(+1)", "charge": 1, "series": ["Core-level shifts of Al in bulk hexagonal BN", "Core-level shifts of the host's atoms around a guest on a site of B next to a vacancy of N in bulk hexagonal BN"], "method": "Every value is calculated by DFT, and not measured, in the plane-wave PAW program VASP 6.6.1. The cell has 168 sites, on the measured lattice (Wyckoff, Crystal Structures, volume 1, 1963), with one mean-value k-point, a cutoff of 410 eV and the PAW files Al_GW, B_GW and N. The start is the lowest state of this charge in an earlier search of many sites, shapes and spins, in r²SCAN and HSE06. Its relaxation is in the meta-GGA r²SCAN, as a closed shell. That state's bonds, charges and core levels are used to choose at most three atoms, within 5.5 Å of the defect. On that structure, r²SCAN, the screened hybrid HSE06 and the GGA PBEsol give each one's binding energy as the difference of two total energies (ΔSCF), without and with a whole core hole. Its electron leaves the cell, the valence electrons relax, and the atoms and the other core electrons are held. The hole has no spin, and there is no spin–orbit coupling. Such an energy holds a constant of the PAW file, so only its shift is given, from a reference in the same supercell. Our own code aligns each cell with the perfect one by its far atoms' core levels, and takes out the potential of a charged defect's images, as Kumagai and Oba's point charges (Phys. Rev. B 89, 195205) in the crystal's calculated static permittivity. Bader charges are from critic2, with the smooth valence density summed in the whole density's basins, so they can differ from all-electron ones. The warm-ups start from neutral atoms' density, which in a charged cell draws a harmless warning from VASP's mixer (BRMIX).", "definitions": "A positive shift is to a higher binding energy. It's that between two peaks of one sample, with one Fermi level, in the limit of few defects. A defect that moves the Fermi level also moves all the peaks together, which isn't counted. A charged defect's own potential is counted, with no screening by free carriers or by a nearby defect of the other sign. The initial-state part is from the Kohn–Sham core level in the ground state, and the screening part is the rest, which is negative where the electrons screen the hole better than at the reference. The final state is the one that an SCF with a closed shell reached, and there are no satellites, widths or intensities. Few atoms lie beside a dilute defect, so a shift doesn't show that its peak could be seen. A small v is a vacancy.", "lab_check": "This method missed its lab check, whose mark was a mean miss of 25%. On 36 shifts of a host's atom with one or two known bonds changed, r²SCAN's mean miss was 0.63 eV, or 56% of the measured shifts' mean size (59% in HSE06 and 52% in PBEsol). Of the 34 that were measured at 0.3 eV or more, it gave 33 the right sign and 1 almost no shift, but it gave the smaller shift of Si–H in silicon the wrong sign. All are lines of O, C, Si, Ge or As, so no metal's line was checked, and none was measured at a lone defect in a bulk crystal. They are of the same bond at a surface, at an interface or in a film, where its strain, screening and charge differ. Our shift was too large in 13 of the 14 where our defect was charged (mostly O–H), and too small in 15 of the 22 where it was neutral. On 6 shifts between two forms of a guest, mostly in heavily doped or implanted samples, r²SCAN's mean miss was 2.55 eV (89%), with every sign right. Most of that miss is from two shifts in SiO₂ between forms of opposite charge, which it made about 2.5 times too large.", "known_error": "In our tests in r²SCAN, a cell about twice as large moved 35 shifts at 16 charged defects by a mean 0.02 eV (1.5% of their mean size) and at most 0.08, and 12 shifts at 6 neutral ones by a mean 0.04 eV (6%) and at most 0.15, at a deep defect in silicon. A cutoff of 600 eV with harder PAW files for the light elements moved 20 shifts by a mean 0.01 eV (0.7%). Like atoms' core levels in the perfect cells differ by up to 0.04 eV, and mostly by under 0.01, so a shift of under 0.1 eV means little. Searching 61 defects again, with three times the random moves, found a lower state at 7 of their 183 stable charges (4%).", "notes": ["Any electrons in the empty site are counted in its neighbours' Bader charges, and can be shared out unevenly among like atoms, so only their sum is reliable.", "In our tests on a few gas molecules, the frozen core of this PAW file for Al put two Al 2p shifts a mean 0.15 eV (12%) off all-electron ΔSCF's in PySCF.", "In our test on one pair of gas molecules, the frozen core of this PAW file for B made the B 1s shift 7% larger than all-electron ΔSCF's in PySCF."], "lines": [{"line": "Al 2p", "atom": "Al1", "which": "the defect's own Al", "neighbours_in_r²SCAN": "3 N at 1.77 to 2.14 Å", "Bader_charge_in_r²SCAN_e": 2.3, "against": "the line of Al_B(0) in the same crystal", "shift_eV": {"r²SCAN": 1.84, "HSE06": 1.92, "PBEsol": 1.81}, "agreement_between_methods": "The three methods agree on the sign. They span 0.11 eV, or 6% of their mean size.", "parts_in_r²SCAN_eV": {"initial_state": 2.14, "screening": -0.3}, "alignment_and_images_included_in_r²SCAN_eV": 0.62, "reference_sites_in_r²SCAN": [{"neighbours": "4 N at 1.75 to 2.09 Å", "Bader_charge_e": 2.4}]}, {"line": "N 1s", "atom": "N4", "which": "the N whose bonds the defect changes most, or one of several such, which is on or near a site of its own, 1.8 Å from the nearest part of the defect", "neighbours_in_r²SCAN": "2 B at 1.40 to 1.43 Å and 1 Al at 1.77 Å", "Bader_charge_in_r²SCAN_e": -2.24, "against": "the line of N in the perfect crystal", "shift_eV": {"r²SCAN": -0.37, "HSE06": -0.36, "PBEsol": -0.33}, "agreement_between_methods": "The three methods agree on the sign. They span 0.04 eV, or 11% of their mean size.", "parts_in_r²SCAN_eV": {"initial_state": -0.26, "screening": -0.11}, "alignment_and_images_included_in_r²SCAN_eV": 0.69, "reference_sites_in_r²SCAN": [{"neighbours": "3 B at 1.45 Å", "Bader_charge_e": -2.22}]}, {"line": "B 1s", "atom": "B2", "which": "the B whose bonds the defect changes most, or one of several such, which is on or near a site of its own, 1.5 Å from the nearest part of the defect", "neighbours_in_r²SCAN": "2 N at 1.40 to 1.43 Å", "Bader_charge_in_r²SCAN_e": 1.46, "against": "the line of B in the perfect crystal", "shift_eV": {"r²SCAN": 1.22, "HSE06": 1.38, "PBEsol": 1.26}, "agreement_between_methods": "The three methods agree on the sign. They span 0.16 eV, or 12% of their mean size.", "parts_in_r²SCAN_eV": {"initial_state": 2.17, "screening": -0.95}, "alignment_and_images_included_in_r²SCAN_eV": 0.69, "reference_sites_in_r²SCAN": [{"neighbours": "3 N at 1.45 Å", "Bader_charge_e": 2.22}]}], "structure_in_r²SCAN": {"shape": "One Al lies 0.80 Å from a 3-fold site of B, with 3 N at 1.77 to 2.14 Å. A 3-fold site of N is empty, 1.46 Å from the Al.", "largest_force_eV_per_Å": 0.02, "triplet_above_the_closed_shell_at_this_structure_and_k_point_eV": 3.53, "nearest_and_most_shifted_atoms": {"columns": "atom, x, y and z (Å from the defect's middle), Bader charge (e), and initial-state shift (eV; Al 2p, B 1s and N 1s) from its own site in the perfect crystal, or for one of the defect's own atoms from its reference", "rows": ["Al1 0.002 -0.618 -0.385 +2.30 +2.14", "B2 -1.272 1.350 0.263 +1.46 +2.17", "B3 1.278 1.350 0.262 +1.46 +2.17", "N4 -1.358 -1.613 0.171 -2.24 -0.26", "N5 1.365 -1.613 0.165 -2.24 -0.26", "N6 -0.003 -0.811 -2.514 -2.29 +2.08", "N7 -1.237 2.753 0.319 -2.22 +1.35", "N8 1.243 2.753 0.319 -2.22 +1.35", "N9 -2.473 0.580 0.309 -2.20 +1.47", "N10 2.479 0.580 0.309 -2.20 +1.47", "B11 -2.552 -0.898 0.317 +2.23 +0.51", "B12 2.558 -0.898 0.315 +2.23 +0.51", "B13 -0.004 0.651 -2.819 +2.21 +1.39", "B14 -1.273 -3.032 0.302 +2.22 +0.41", "B15 1.279 -3.032 0.300 +2.22 +0.41", "B16 1.275 -1.564 -2.766 +2.21 +1.33"]}, "references": {"Al_B(0)": "One Al lies 0.96 Å from a 3-fold site of B, with 4 N at 1.75 to 2.09 Å."}, "primitive_cell_Å": ["2.5040 0.0000 0.0000", "-1.2520 2.1685 0.0000", "0.0000 0.0000 6.6610"], "supercell_matrix": [[-2, 3, -1], [-2, 3, 1], [5, 3, -1]], "nearest_image_Å": 12.8}, "run_times": ["r²SCAN relaxation in VASP, with core levels and a triplet's single point, 2 runs (167 to 168 atoms): 477 to 542 s each on 16 vCPUs (AMD EPYC, Intel Xeon).", "r²SCAN relaxation of the perfect cell in VASP, with core levels (168 atoms): 107 s on 16 vCPUs (AMD EPYC).", "r²SCAN single point in VASP, and its Bader charges in critic2, 3 runs (167 to 168 atoms): 126 to 213 s each on 16 vCPUs (AMD EPYC, Intel Xeon).", "r²SCAN single points without a core hole and with each, in VASP, from a semilocal warm-up, 4 runs (167 to 168 atoms): 354 to 498 s each on 16 vCPUs (AMD EPYC, Intel Xeon).", "HSE06 single point without a core hole, in VASP, from a semilocal warm-up, 3 runs (167 to 168 atoms): 448 to 569 s each on 16 vCPUs (AMD EPYC, Intel Xeon).", "HSE06 single point with a core hole, in VASP, from a semilocal warm-up, 6 runs (167 to 168 atoms): 361 to 823 s each on 16 vCPUs (AMD EPYC).", "PBEsol single points without a core hole and with each, in VASP, from a semilocal warm-up, 4 runs (167 to 168 atoms): 113 to 341 s each on 16 vCPUs (AMD EPYC).", "PBEsol single point without a core hole, in VASP, from a semilocal warm-up (168 atoms): 57 s on 16 vCPUs (AMD EPYC)."]}